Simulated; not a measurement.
{"formula": "Li2Hg2IrO6", "space_group": "C2/m", "property": "relaxed structure and formation energy", "method": {"name": "r²SCAN", "program": "Our DFT code, and our DFT code for spin–orbit coupling, in r²SCAN's locally collinear form", "known_error": "On oxides and halides in our tests, it missed measured formation enthalpies by 0.07 eV per atom and volumes by 1% on average. Its competing phases and elements may have used any of our builds. Put on one zero, their energies agreed within 0.13 meV per atom in nine of ten, but about one magnetic run in fifty ended in another state."}, "notes": ["The values with spin–orbit coupling rest on a further run, with no atom moved and the spins started along c. All the others leave it out. In our tests on six compounds, our DFT code and VASP differed by 0.01 eV per atom on average in the coupling's effect on the formation energy.", "The hull is built from a list of measured and predicted phases of these elements, in the same method. Most of those were relaxed by a learned potential and then loosely by DFT, which in a few left the potential's cell as it was.", "In our tests the cohesive energies of 22 transition metals missed by 0.4 eV per atom on average, and a compound carries its elements' errors in proportion.", "A label such as O1 counts that element's sites, in the structure's order.", "The formation energy is relative to bcc Li, solid Hg, fcc Ir and O₂ molecules.", "Our list of phases has no other structure of this formula, so none was compared.", "Its two gaps alone don't show whether spin–orbit coupling has inverted the bands.", "The magnetic orders were compared without spin–orbit coupling, which is strong on Ir, and can change which is lowest.", "r²SCAN can choose the wrong magnetic order, or give one to a crystal that really has none."], "caution": "Some of these results are doubtful; see the notes after them.", "values": {"formation_energy_eV_per_atom": -0.987, "energy_above_hull_meV_per_atom": 68, "cohesive_energy_eV_per_atom": 3.56, "band_gap_eV": 0.07, "gap_is_direct": false, "least_direct_gap_eV": 0.16, "density_g_per_cm3": 8.37, "volume_Å3_per_atom": 12.68, "magnetic_order": "ferromagnetic", "kind_of_order_is_decided_in_this_method": false, "net_moment_μB_per_formula_unit": 1.0, "formation_energy_with_spin_orbit_eV_per_atom": -1.006, "band_gap_with_spin_orbit_eV": 0.32, "dimensions_of_bonding": 3, "is_polar": false, "nearest_neighbours_Å": {"Ir–O": 1.81, "Hg–O": 2.0, "Li–O": 2.04}, "neighbours": {"Li": "6 O (2 at 2.04, 2 at 2.05 and 2 at 2.21 Å) [LiO₆ octahedron, angles 77 to 101°]", "Hg": "2 O at 2.00 Å (174° apart) and 1 Hg at 2.86 Å", "Ir": "6 O (2 at 1.81 and 4 at 2.00 Å) [IrO₆ octahedron, uneven bonds, angles 80 to 100°]", "O1": "1 Ir at 1.81 Å and 2 Li at 2.21 Å", "O2": "1 Ir at 2.00 Å, 1 Hg at 2.00 Å and 2 Li at 2.04 and 2.05 Å"}, "shortest_distances_of_other_pairs_Å": {"Li–Li": 2.89, "Li–Ir": 3.04, "Li–Hg": 3.05, "Hg–Ir": 3.57}, "lowest_mixture_of_other_formulas": [{"formula": "Li4IrO5", "space_group": "P-1", "share_of_atoms": 0.455, "formation_energy_eV_per_atom": -1.69, "structure_is_by_analogy": true}, {"formula": "HgO", "space_group": "Pnma", "share_of_atoms": 0.273, "formation_energy_eV_per_atom": -0.403, "structure_is_from": "the Materials Project"}, {"formula": "Hg2Ir2O7", "space_group": "Fd-3m", "share_of_atoms": 0.25, "formation_energy_eV_per_atom": -0.706, "structure_is_from": "Alexandria"}, {"formula": "O2", "space_group": "C2/m", "share_of_atoms": 0.023, "formation_energy_eV_per_atom": -0.028, "structure_is_from": "the Materials Project"}], "energy_above_that_mixture_meV_per_atom": 68}, "structure": {"cell": {"a": 5.047, "b": 9.609, "c": 6.543, "beta": 118.43}, "sites": [["Li", "4g", 0, 0.3235, 0], ["Hg", "4h", 0, 0.1488, 0.5], ["Ir", "2a", 0, 0, 0], ["O", "4i", 0.4065, 0, 0.1738], ["O", "8j", 0.0393, 0.159, 0.819]], "relaxed_in": "r²SCAN", "before_relaxation": {"source": "a calculated one from the Alexandria database", "space_group": "C2/m", "cell": {"a": 5.25, "b": 9.725, "c": 6.375, "beta": 105.73}, "sites": [["Li", "4g", 0, 0.3259, 0], ["Hg", "4h", 0, 0.1521, 0.5], ["Ir", "2a", 0, 0, 0], ["O", "4i", 0.3441, 0, 0.1667], ["O", "8j", 0.0994, 0.158, 0.8301]]}}, "notes_on_the_results": {"notes": ["DFT reaches this structure both by itself and after a learned potential has taken the relaxation's first steps. No distortion of lower symmetry was looked for, except any that an order of spins or orbitals brings, so the crystal may be unstable against one.", "Through its 6 O, Li shares edges with 3 Li and 3 Ir. Through its 6 O, Ir shares edges with 6 Li. That count leaves out Hg.", "The magnetic order is undecided, since an order that lay near or below parallel spins in rougher runs has no final run on this structure.", "A distortion to a lower symmetry strains the crystal by up to 0.5% and shifts atoms by up to 0.03 Å, which is averaged out in the structure that is given. Before that averaging, Ir has 6 O (2 at 1.81, 2 at 1.98 and 2 at 2.02 Å).", "The band gap is indirect, from the zone-boundary point k = (0.5, 0.5, −0.5) to a point near k = (0.13, 0.96, −0.42). Both edges of the gap belong to the majority spin. The least direct gap within one spin lies at a point near k = (0.37, 0.62, −0.39). Here k is in the reciprocal axes of the conventional cell.", "Without a U, the gap in r²SCAN of a compound with moments on an open d shell can be several times too narrow.", "Spin–orbit coupling takes its largest spin moment from 0.35 to 0.16 μB.", "The two runs' gaps are 0.32 eV with the coupling and 0.08 eV without it. The gap with the coupling is given as it stands, so its difference from the ground state's own gap includes the change of PAW data.", "With spin–orbit coupling, Ir's spin density can point many ways within each atom, and r²SCAN has no unique form for that. The run with it takes the locally collinear form, which follows the spin's direction at each point. The gap and Ir's spin can depend strongly on that choice, and on the code. The projected form, which is our DFT code's default and takes only the spin along one axis, tends to give narrower gaps, and the multicollinear form wider ones. None is known to be the most accurate. We haven't tested this form's energies or densities of states against another code."]}, "run_times": {"relaxation_and_ground_state": ["The learned potential PET-MAD, first guess at the structure, which DFT may not use (11 atoms): 14 s on 4 vCPUs (Intel Xeon).", "Our DFT code, r²SCAN single point, 9 runs (11 atoms): from 14 s (180 k-points, light settings) to 41 s (80 k-points, spin-polarised) on 4 vCPUs (Intel Xeon), summing to 4.1 min.", "Our DFT code, r²SCAN single point, 14 runs (spin-polarised): from 4 s (22 atoms, 80 k-points, light settings) to 82 s (22 atoms, 360 k-points) on 16 vCPUs, summing to 5.7 min.", "Our DFT code, r²SCAN relaxation, 7 runs (spin-polarised): from 7 s (11 atoms, 96 k-points, 2 steps) to 81 s (22 atoms, 72 k-points, 13 steps) on 16 vCPUs, summing to 3.6 min.", "Our DFT code, r²SCAN single point with band energies, 3 runs (11 atoms, 693 k-points, spin-polarised): from 46 s (bands at 794 k-points) to 51 s (bands at 15 k-points) on 16 vCPUs (Intel Xeon), summing to 2.4 min.", "Our DFT code, r²SCAN single point with band energies (11 atoms, 210 k-points, bands at 20 k-points, spin-polarised): 64 s on 4 vCPUs (Intel Xeon).", "Our DFT code, r²SCAN+SOC single point with band energies (11 atoms, 210 k-points, bands at 20 k-points, with a search for the band edges over many further k-points): 12 min on 4 vCPUs (Intel Xeon).", "Together these used 4.3 vCPU-hours."]}}